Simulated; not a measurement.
{"formula": "CdGeN2", "space_group": "Pna2_1", "property": "band gap's change with temperature", "method": {"name": "the non-adiabatic theory of Allen, Heine and Cardona, with r²SCAN's electrons and harmonic phonons from displaced atoms in a supercell, and a learned potential's thermal expansion", "program": "VASP 6.6.1, with our DFT code for the Born charges, the electronic permittivity and the expansion's effect on the gap; UPET 0.3.1 for the learned potentials; phonopy 4.13.0 to test the phonons; and our own scripts for the force constants, the longest polar waves, Fröhlich's estimate and the expansion", "known_error": "In our tests on tetrahedral group IV, III–V and II–VI semiconductors, 12 slopes near 300 K were typically 12% off measurement, mostly too gentle, and 15 zero-point shifts 40% off (most against the values in Miglio et al., arXiv:2011.12765), mostly too large in size, but other crystals may err far more: in LiH the method missed nearly all of the gap's measured fall from 0 to 300 K."}, "notes": ["Each shift, and each change of the cell, is from the static crystal, whose atoms are at rest. A band edge's shift is positive upward in energy. The edges' wave vectors are the ground state's, and a real or warm crystal may order its valleys otherwise. Excitons, spin–orbit coupling and the phonons' anharmonicity are left out.", "The thermal expansion is by the quasi-harmonic approximation to first order, in the learned potential PET-OMAD, on a structure that the potential relaxed and DFT didn't. Its strains are put on the cell that is given, and DFT gives their effect on the gap.", "Such potentials' expansions are typically 10 to 20% off measurement, and sometimes far more, and they often err on which axis expands more.", "The phonons were calculated in one supercell, of 64 atoms and with one wave vector for its electrons, and interpolated to a mesh of 14×12×16, with a correction for longer polar waves.", "A broadening of the levels by 20 meV leaves the polar phonons' part of the slope unsure by about 20%, and usually too steep.", "The interpolation has the atoms' dipoles but not their quadrupoles, which overstates the piezoelectric coupling to sound, and can steepen the gap's fall by a few hundredths of a meV/K.", "Fröhlich's binding, αħω, is what the field of the polar phonons alone would give a carrier at its band edge, and is only for comparison. Its mass is the square of the mean of √m over directions and over the edge's bands, a polar phonon's energy from the edge.", "A band edge's k is in the reciprocal vectors of the cell that is given.", "The gap at 300 K is the ground state's gap plus the shift, so it has that gap's error.", "The remaining notes are on the crystal's structure and ground state.", "The gap in r²SCAN is typically 20 to 30% too narrow, by our tests."], "caution": "Some of these results are doubtful; see the notes after them.", "values": {"slope_at_300_K_meV_per_K": -0.47, "zero_point_shift_meV": -229, "shift_at_300_K_meV": -310, "change_from_0_to_300_K_meV": -81, "band_gap_at_300_K_in_r²SCAN_eV": 1.14, "by_vibrations_at_a_fixed_lattice": {"slope_at_300_K_meV_per_K": -0.37, "zero_point_shift_meV": -184, "shift_at_300_K_meV": -250}, "by_thermal_expansion": {"slope_at_300_K_meV_per_K": -0.1, "zero_point_shift_meV": -45, "shift_at_300_K_meV": -60}, "valence_edge_at_a_fixed_lattice": {"at": "the zone-boundary point k = (0, 0.5, 0.5)", "slope_at_300_K_meV_per_K": 0.28, "zero_point_shift_meV": 128, "shift_at_300_K_meV": 179}, "conduction_edge_at_a_fixed_lattice": {"at": "Γ", "slope_at_300_K_meV_per_K": -0.1, "zero_point_shift_meV": -56, "shift_at_300_K_meV": -71}, "frohlich_coupling": {"hole": 1.5, "electron": 0.42}, "frohlich_binding_meV": {"hole": 110, "electron": 30}, "frohlich_mass_m_e": {"hole": 2.1, "electron": 0.15}, "mean_electronic_permittivity": 6.1, "mean_static_permittivity": 11.3, "mean_polar_phonon_meV": 72, "mean_phonon_meV": 47, "rms_displacement_along_one_axis_pm": {"N": {"0 K": 5.1, "300 K": 7.1}, "Ge": {"0 K": 3.3, "300 K": 5.8}, "Cd": {"0 K": 3.7, "300 K": 7.9}}, "volume_change_in_a_learned_potential_percent": {"0 K": 0.73, "300 K": 0.99}, "axes_change_at_300_K_in_a_learned_potential_percent": {"a": 0.37, "b": 0.28, "c": 0.34}}, "structure": {"cell": {"a": 5.613, "b": 6.891, "c": 5.425}, "sites": [["Cd", "4a", 0.0789, 0.1236, 0], ["Ge", "4a", 0.0662, 0.6254, 0.0033], ["N", "4a", 0.0475, 0.5928, 0.3435], ["N", "4a", 0.1143, 0.1576, 0.4151]], "relaxed_in": "r²SCAN", "starting_structure": "a calculated one from the Materials Project"}, "ground_state": {"method": "r²SCAN", "program": "our DFT code", "energy_above_hull_meV_per_atom": 0, "band_gap_eV": 1.45, "magnetic_order": "none"}, "notes_on_the_results": {"notes": ["A second learned potential, PET-MAD, gives its own expansion, likewise of a structure that it relaxed, which moves the gap by −40 meV at 0 K and −52 meV at 300 K, with a slope of −0.080 meV/K.", "Halving that mesh moves the shifts at 0 and 300 K by 11 and 7 meV, and the slope by 0.02 meV/K.", "Another valley lies close to the valence edge, and may shift differently.", "In VASP's runs for the vibrations, the gap between the wave vectors of the ground state's edges is 1.44 eV before any shift."]}, "run_times": {"this_property": ["Our DFT code, r²SCAN single point, 8 runs (16 atoms): from 20 s to 35 s (both of those: 200 k-points) on 4 vCPUs (AMD EPYC), summing to 3.7 min.", "Our DFT code, r²SCAN DFPT permittivity and Born charges with their ground state (16 atoms, 120 k-points, further k-points of its own for the field's response): 84 s on 16 vCPUs (AMD EPYC).", "The learned potential PET-OMAD, relaxation, and quasi-harmonic phonons in supercells (16-atom unit cell): 2.5 min on 4 vCPUs (Intel Xeon).", "Our DFT code, r²SCAN single point with band energies, 9 runs (16 atoms, 48 k-points): from 16 s to 26 s (both of those: bands at 42 k-points) on 4 vCPUs (AMD EPYC), summing to 3.0 min.", "The learned potential PET-MAD, relaxation, and quasi-harmonic phonons in supercells (16-atom unit cell): 3.0 min on 4 vCPUs (Intel Xeon)."]}}